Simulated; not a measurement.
{"formula": "(VO)2F4·3H2O", "space_group": "C2/c", "property": "magnetic ordering temperature, exchange couplings and magnons", "method": {"name": "r²SCAN+U+rVV10 (U = 1 eV on V) fit to collinear orders' energies, with a classical Monte Carlo", "program": "The DFT code and UppASD 6.0.2", "known_error": "On oxides and fluorides with a U it was mostly too low, and came within a quarter of the measured ordering temperature for 7 of 9 in our first test but only 1 of 11 in a second, where it gave 0.1 to 2 times the measured one, and it was far too high for a ferromagnetic iodide."}, "notes": ["These values belong to the calculated collinear order, which may well not be the real one, and another order would have others.", "The couplings are from the energies of collinear orders, with the relaxed crystal held. 13 runs were made, in cells of up to 68 atoms. The k-meshes have 18 to 30 points.", "The magnons are from linear spin-wave theory without anisotropy.", "The Curie–Weiss temperature is much rougher than an ordering temperature, and can have the wrong sign where couplings compete.", "A coupling's neighbours are the number of such pairs that an atom of its first site has, on average.", "With the same couplings, quantum spins S would have mean-field and Curie–Weiss temperatures (S + 1)/S times as large as these classical ones.", "With a U the couplings and magnons may still be too strong. Classical spins order too low, which can hide that in the temperature.", "The remaining notes are on the crystal's structure and ground state.", "r²SCAN+U+rVV10 can choose the wrong magnetic order, or give one to a crystal that really has none.", "A U can give moments to a compound with one d electron that really has none, as it does the metal SrVO₃, and VO₂, whose ions really pair."], "caution": "Some of these results are doubtful; see the notes after them.", "structure": {"cell": {"a": 14.178, "b": 4.8, "c": 9.439, "beta": 103.13}, "sites": [["V", "8f", 0.1822, 0.1976, 0.1195], ["O", "4e", 0, 0.795, 0.25], ["O", "8f", 0.0956, 0.3474, 0.1704], ["O", "8f", 0.1031, 0.0642, 0.4743], ["H", "8f", 0.0433, 0.3326, 0.7141], ["H", "8f", 0.0633, -0.0187, 0.383], ["H", "8f", 0.1332, 0.2382, 0.4536], ["F", "8f", 0.1983, 0.4562, 0.9672], ["F", "8f", 0.2085, 0.1252, 0.7446]], "relaxed_in": "r²SCAN+U+rVV10 (U = 1 eV on V)", "starting_structure": "a measured one from the Crystallography Open Database"}, "values": {"neel_temperature_K": 3.1, "mean_field_temperature_K": 9.8, "curie_weiss_temperature_K": -6.0, "model_keeps_the_order": true, "magnon_bandwidth_meV": 6.1, "fastest_magnon_speed_km_per_s": 1.7, "slowest_magnon_speed_km_per_s": 0.37, "mean_spins_with_what_they_induce_μB": {"V": 1.0}, "chief_couplings": [{"pair": "V–V", "distance_Å": 3.32, "neighbours": 1, "spins": "parallel", "J_meV": 0.31}, {"pair": "V–V", "distance_Å": 3.66, "neighbours": 2, "spins": "opposed", "J_meV": -1.1}, {"pair": "V–V", "distance_Å": 4.8, "neighbours": 2, "spins": "parallel", "J_meV": 0.09}, {"pair": "V–V", "distance_Å": 5.09, "neighbours": 2, "spins": "opposed", "J_meV": 0.06}, {"pair": "V–V", "distance_Å": 5.48, "neighbours": 1, "spins": "parallel", "J_meV": 0.02}, {"pair": "V–V", "distance_Å": 5.54, "neighbours": 2, "spins": "opposed", "J_meV": 0.01}]}, "ground_state": {"method": "r²SCAN+U+rVV10", "program": "dft", "energy_above_hull_meV_per_atom": 0, "magnetic_order": "antiferromagnetic"}, "notes_on_the_results": {"notes": ["They are fitted to E = −Σ J e·e over pairs of unit vectors, so a positive J favours parallel spins. There are 7 couplings, out to 5.5 Å, which take in those of longer bonds. Of the couplings, 1 is too small to tell from none, and taken as none. The fit misses the energies by 0.01 meV per spin, where those energies span 2.5 meV per spin.", "All of one atom's couplings add up to: V +2.54 meV. In such a sum each counts as positive where it favours this order. In the model, parallel spins lie 2.0 meV per spin above this order, with the structure held.", "In the model this order is stable against every small turn, so no spiral, canting or other order lies lower.", "In one direction its order has next to no stiffness, since its layers or chains are hardly coupled or since couplings cancel, and a lone layer or chain of such spins never quite orders. So the Monte Carlo's figure is only an estimate: the temperature at which the order spreads across the finite sample that was simulated, or across one of its layers. Whether and where the real crystal orders would depend on its anisotropy and on quantum fluctuations, which are left out.", "The remaining notes are on the crystal's structure and ground state.", "Its volume ends 6% smaller than in the measured structure from which it began. The calculation leaves out thermal and zero-point expansion."]}, "run_times": {"this_property": ["r²SCAN+U+rVV10 single point, 13 runs (spin-polarised): from 11 s (34 atoms, 30 k-points) to 32 s (68 atoms, 18 k-points) on 16 vCPUs (AMD EPYC), summing to 4.1 min.", "UppASD, classical Heisenberg Monte Carlo temperature scan with the model's ground state and spin waves (4 spins and 20 couplings per cell, supercells of some thousands of spins): 28 s on 16 vCPUs (AMD EPYC).", "Together these used 74 vCPU-minutes."]}}